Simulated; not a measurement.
{"formula": "Ni7ZnP2", "space_group": "I4/mmm", "property": "orbital make-up of the electronic states", "method": {"name": "r²SCAN, with Löwdin's projections of the states", "program": "our DFT code", "known_error": "In our tests on 61 crystals, our DFT code and VASP agreed within 0.05 eV on a centre and 1 point on a share nine times in ten, but another choice of orbitals often changes a share by 10 to 60% of itself, and typically moves a centre by 0.1 eV, or by 0.3 for an early metal's d and 0.7 for a metal's p."}, "notes": ["Our DFT code projects the states on free atoms' orbitals, made orthogonal by Löwdin's method, and our own script averages over energy, so counts and shares are approximate.", "A shell's centre is the mean energy of the middle 80% of its filled states, over all its element's atoms, and its marks are the means around their 10% and 90% points. Its count includes its share of the bonds, so a formally empty shell has one too.", "In our tests against measurement (in arXiv:1505.05245 and arXiv:2007.11150), r²SCAN put the d states of Zn and Cd 1.6 to 3.2 eV too high.", "Energies are from the Fermi level, and states are counted down to −12 eV, or −17 for Zn 3d and P 3p. A shell may have gaps between its marks, so its centre is a mean and needn't be a level. Weight in a distant band can pull a mark far out, and the centre too.", "Densities of states are of both spins, and are converged to about 5%, except beside narrow peaks and in dips. Those at the Fermi level are averaged over about 0.1 eV, so beside a steep edge they take in its tail.", "The rest of the states lies in shells that aren't named, such as most elements' outer s, or in no orbital, as between the atoms. Most metals' empty p shells aren't projected on, so their neighbours' counts and shares take in part of that weight."], "structure": {"cell": {"a": 3.606, "c": 17.512}, "sites": [["Ni", "2a", 0, 0, 0], ["Ni", "4d", 0, 0.5, 0.25], ["Ni", "8g", 0, 0.5, 0.101], ["Zn", "2b", 0, 0, 0.5], ["P", "4e", 0, 0, 0.1714]], "relaxed_in": "r²SCAN", "starting_structure": "a calculated one from the Alexandria database"}, "values": {"filled_shells": {"Ni 3d": {"electrons_per_atom": 8.9, "centre_eV": -2.16, "lower_mark_eV": -4.2, "upper_mark_eV": -0.8}, "Zn 3d": {"electrons_per_atom": 10.0, "centre_eV": -7.04, "lower_mark_eV": -7.3, "upper_mark_eV": -6.4}, "P 3p": {"electrons_per_atom": 3.9, "centre_eV": -5.83, "lower_mark_eV": -7.5, "upper_mark_eV": -2.3}}, "states_at_the_fermi_level_per_eV_per_atom": 0.5, "mean_states_per_eV_per_atom_in_ranges_from_the_fermi_level": {"−1.5 to 0 eV": 1.39, "−0.3 to 0 eV": 0.57, "0 to 0.3 eV": 0.54, "0 to 1.5 eV": 0.42}, "shares_at_the_fermi_level_percent": {"Ni 3d": 72, "P 3p": 14, "the rest": 14}, "states_at_the_fermi_level_per_eV_per_atom_of_its_element": {"Ni 3d": 0.51, "Zn 3d": 0.018, "P 3p": 0.35}}, "ground_state": {"method": "r²SCAN", "program": "our DFT code", "energy_above_hull_meV_per_atom": 21, "magnetic_order": "none"}, "notes_on_the_results": {"notes": ["Within 1.5 eV of the Fermi level the density of states, per eV and atom and averaged over about 0.1 eV, is highest (2.12) at the lower end of that range. Within 1.5 eV of the Fermi level it is lowest (0.34) at the upper end of that range."]}, "run_times": {"this_property": ["Our DFT code, r²SCAN single point with density of states (10 atoms, 10×10×10 k-mesh, 19×19×19 k-mesh for the density of states): 33 s on 16 vCPUs (AMD EPYC)."]}}